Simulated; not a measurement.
{"step": "MoI* + H* → Mo* + HI*", "face": "hexagonal MoSi₂(10-11)", "about": "Part of a network of reactions for the thermal atomic layer deposition of MoSi2 on itself. The slab was cut from the crystal at rev-vdW-DF2's lattice (a = 4.612, c = 6.600 Å), and is 6.8 Å thick, with its lowest 45% of atoms held and Si outermost. In rev-vdW-DF2 it had the lowest surface energy, by only 0.7%, of 24 endings of 6 low-index faces that aren't polar, each in its smallest cell, at chemical potentials midway between those of the film's equilibria with its two neighbouring solids. In rev-vdW-DF2's tests of this slab with Cl, CO and an adatom, a finer k-mesh than the energies' moved an energy of adsorption by up to 0.02 eV (1.5%), a wider cell (where the site was the same) by 0.02 eV (1.3%), and more held layers by 0.03 eV (2.0%), where the percentages are of those energies' mean size. The solid MoSi2 of a cycle's reactions is the usual form, against which this one's static energy is +0.028 eV an atom in rev-vdW-DF2. The film is taken to be this form of the crystal, though it may grow in another, or be amorphous.", "method": "Plane-wave PAW DFT in our DFT code. rev-vdW-DF2 made the structures and vibrations, from starts that learned potentials proposed, and r²SCAN+rVV10, optB88-vdW and RPBE are single points on those structures. optB88-vdW is close kin to rev-vdW-DF2, so their agreement shows little, and RPBE has no dispersion, so it binds large fragments too weakly. A star marks what is adsorbed. Each fragment is alone in its cell on a clean face, where a film that grows is crowded and rough. Energies are electronic, with no zero-point energy unless they say so. The slab is Mo18Si42, with its lowest 27 atoms held, in a cell of 1.07 nm² by 22.5 Å, with a dipole correction. Its k-mesh is 2×2 shifted for structures and 3×3 for energies, which are extrapolated from a Gaussian smearing of 0.2 eV. Each energy had a search for lower electronic states. rev-vdW-DF2's also tested for a magnet, and the other methods have spin only where it found one. Wavenumbers are with the slab held still, so by the reduced mass the stretch of a bond to one of its atoms is too low, by up to about half where that atom is much the lighter. Reactants and products are each at their lowest found, and apart, from runs that aren't among those timed here. Atoms count as bonded within 1.22 times the sum of their covalent radii plus 0.1 Å, and hollows of different stacking aren't told apart.", "search": "The learned potential PET-MAD began 18 scans and 40 guesses with the bonds half made, and refined the lowest, which it also tried at 24 other places. Another learned potential climbed from 32 copies of the lowest tops. DFT tried 4 of the lowest paths, and a lower one may exist. Moves between sites and conformers are taken to be faster than the step. One calculator jumped between all these structures, which is the likely cause of any warning on its trajectory's energy.", "known_errors": ["Against 15 barriers of small molecules on Ru, Rh, Ir and NiAl, derived from measurements (three are those of functionals that match molecular beams, one of them RPBE), the mean absolute error was 0.41 eV (46% of the mean size) in rev-vdW-DF2, 0.50 (55%) in r²SCAN+rVV10, 0.35 (39%) in optB88-vdW and 0.16 (18%) in RPBE. On average rev-vdW-DF2 put the 7 from the gas 0.56 eV (77%) too low, the 5 splittings on the surface 0.29 eV (31%) too low and the 3 recombinations 0.28 eV (22%) too high. In rev-vdW-DF2, 29 differences between them of over 0.2 eV (0.87 on average) were 58% off, and 86% had the right sign. So rev-vdW-DF2 missed our pass mark (0.2 eV and 25%, with differences under 50% off and 85% right in sign). RPBE met it. Trends between faces are barely tested. No measured case had a halogen, a precursor or a large ligand, or was on Mo or a silicide.", "In all 26 whole reactions that were checked against tabulated enthalpies (of metal halides, carbonyls and RuO₄), all four methods put the way from the gaseous precursor to the film too far uphill, by a mean 1.6 to 1.9 eV a molecule (47% to 57% of the mean size). Their spread doesn't show this error, and how it's shared among the steps is unknown.", "A random 162 steps were searched again on PET-MAD alone, about three times as hard and from another seed. In rev-vdW-DF2 its top was over 0.1 eV lower (about 14% of a typical barrier) in 24, and that much higher in 11. Only 10 of the lower ones were converged saddles that lead to the products, and those were at most 0.5 eV lower.", "As a test of the program alone, VASP made r²SCAN+rVV10 single points on the same structures for 1099 steps of smaller fragments without spin. Its barriers differed from our DFT code's by a mean 0.004 eV (0.6% of their mean size), and by at most 0.03."], "outcome": "The top is a saddle that was converged on DFT's forces, with a negative curvature along its mode. DFT relaxations from its two sides gave the structures before and after it. Those could stop at 0.05 eV/Å, so either may be a shelf and no true minimum.", "top_above_the_reactants_eV": {"rev-vdW-DF2": 2.42, "r²SCAN+rVV10": 2.62, "optB88-vdW": 2.44, "RPBE": 2.35, "range": "0.27 eV, 11% of their mean size (0.20 eV without RPBE)"}, "reaction_energy_eV": {"rev-vdW-DF2": 2.31, "r²SCAN+rVV10": 2.77, "optB88-vdW": 2.28, "RPBE": 2.31, "range": "0.49 eV, 20% of their mean size (0.49 eV without RPBE)", "signs": "agree"}, "rates": {"about": "By transition-state theory, at kT/h over the highest in free energy of the top and the two sides, with no tunnelling, diffusion or count of equivalent paths. Where two fragments meet, a constant is per site, and is to be multiplied by both coverages. The adsorbate's atoms vibrate harmonically on a rigid slab, with imaginary modes and those under 50 cm⁻¹ raised to that, which understates the entropy of what is loosely bound.", "°C": [200, 300, 400], "forward": {"rev-vdW-DF2_zero_point_change_to_the_top_eV": -0.06, "rev-vdW-DF2_prefactor_over_the_top_at_300_°C_per_s": "6.6e+13", "log10_rate_constant_per_s": {"rev-vdW-DF2": [-11.5, -7.0, -3.8], "r²SCAN+rVV10": [-14.9, -9.7, -6.0], "optB88-vdW": [-11.7, -7.2, -4.0], "RPBE": [-10.7, -6.3, -3.3], "range": [4.2, 3.4, 2.7], "range_without_RPBE": [3.4, 2.7, 2.2]}}, "backward": {"rev-vdW-DF2_zero_point_change_to_the_top_eV": 0.0, "rev-vdW-DF2_prefactor_over_the_top_at_300_°C_per_s": "5.1e+12", "log10_rate_constant_per_s": {"rev-vdW-DF2": [11.5, 11.7, 11.9], "r²SCAN+rVV10": [13.0, 13.1, 13.1], "optB88-vdW": [10.9, 11.2, 11.4], "RPBE": [12.2, 12.3, 12.4], "range": [2.1, 1.9, 1.7], "range_without_RPBE": [2.1, 1.9, 1.7]}}}, "in_rev-vdW-DF2": {"apart": {"MoI*": "Mo to 2 Mo and 3 Si", "H*": "H to 1 Mo and 1 Si", "Mo*": "Mo to 2 Mo and 4 Si", "HI*": "no bond to the slab"}, "along_the_path": {"before": {"eV_against_the_top_on_the_structures_mesh": -2.19, "parting_Mo1–I2_Å": 2.62, "forming_I2–H3_Å": 4.82, "bonded": "Mo to 2 Mo and 3 Si; H to 1 Si"}, "top": {"eV_against_the_top_on_the_structures_mesh": 0.0, "parting_Mo1–I2_Å": 4.6, "forming_I2–H3_Å": 1.65, "bonded": "Mo to 2 Mo and 4 Si"}, "after": {"eV_against_the_top_on_the_structures_mesh": -0.02, "parting_Mo1–I2_Å": 4.98, "forming_I2–H3_Å": 1.67, "bonded": "Mo to 2 Mo and 4 Si"}}, "at_the_top": {"bonds_to_the_slab_Å": {"Mo1–Si(s)": [2.35, 2.35, 2.42, 3.11], "Mo1–Mo(s)": [2.58, 3.4]}, "own_bonds_Å": {"I2–H3": 1.65}, "bader_charge_e": -0.01, "bader_charges_e": {"Mo1": 0.04, "I2": -0.01, "H3": -0.04}, "work_function_eV": {"clean": 5.07, "with_it": 4.64}, "d_band_centre_of_the_bonded_atoms_when_clean_eV": -0.2, "largest_move_of_a_slab_atom_Å": 0.36, "wavenumbers_cm-1": "115i 12 24 37 142 185 193 223 1994", "structure_Å": "Mo1 0.00 0.00 0.70; I2 -1.81 3.54 3.02; H3 -2.21 4.14 1.54; Mo(s) -1.24 -1.06 -2.28; Mo(s) 1.65 -0.63 -1.19; Si(s) -0.27 1.21 -1.30; Si(s) -2.35 -0.07 0.11; Si(s) 2.62 1.53 0.05; Si(s) -0.55 -2.21 0.10"}}, "notes": ["In r²SCAN+rVV10 the top lies below the reactants or the products, so the barrier is only the rise to the higher of those."], "run_times": ["a search for a fragment's poses with the learned potential PET-MAD (62 atoms): 81 s on 16 vCPUs (AMD EPYC).", "a search for a step's saddles with the learned potential PET-MAD (63 atoms): 2,082 s on 16 vCPUs (Intel Xeon).", "rev-vdW-DF2 search for a saddle and its ends in our DFT code, with the learned potential PET-MAD choosing the steps, 2 runs (63 atoms): 521 to 546 s each on 16 vCPUs (AMD EPYC).", "rev-vdW-DF2 relaxation of a slab in our DFT code (60 atoms): 35 s on 16 vCPUs (Intel Xeon).", "rev-vdW-DF2 single point on a slab in our DFT code, with a search for lower electronic states, 3 runs (60 to 63 atoms): 17 to 466 s each on 16 vCPUs (AMD EPYC, Intel Xeon).", "r²SCAN+rVV10 single point on a slab in our DFT code, with a search for lower electronic states, 2 runs (60 to 63 atoms): 61 to 101 s each on 16 vCPUs (AMD EPYC).", "optB88-vdW single point on a slab in our DFT code, with a search for lower electronic states, 2 runs (60 to 63 atoms): 101 to 160 s each on 16 vCPUs (Intel Xeon).", "RPBE single point on a slab in our DFT code, with a search for lower electronic states, 2 runs (60 to 63 atoms): 25 to 34 s each on 16 vCPUs (Intel Xeon).", "searches for saddles and their ends with a learned potential, and not DFT (63 atoms): 20 s on one shared H100.", "rev-vdW-DF2 force constants of an adsorbate by finite differences in our DFT code (63 atoms): 196 s on 16 vCPUs (AMD EPYC)."]}